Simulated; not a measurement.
{"formula": "CuI", "space_group": "F-43m", "property": "formation and cohesive energy", "units": {"formation energy": "eV per atom", "cohesive energy": "eV per atom"}, "notes": ["The measured volume is a single paper's, mostly at room temperature, and other papers' can differ from it by 1 or 2%.", "These energies are for 0 K, without zero-point motion, and without spin–orbit coupling unless their method names it.", "The starting structure is a measured one from the Crystallography Open Database, with 2 atoms in the primitive cell.", "A method without structure_from relaxed the crystal itself. Its time sums all of its runs on this crystal, with any search of magnetic orders. A method with structure_from starts from that ground state, whose runs its time leaves out, and so does one with relaxed_again_from, which then relaxes the crystal by its own method. Runs on elements and free atoms, which many crystals share, are mostly left out too. Machines differ, so like runs' times can differ severalfold. K-points are counted before symmetry."], "calculated": {"learned potentials": [{"method": "MACE-MPA-0 (a learned potential that was trained on PBE), at its own relaxed structure and not DFT's", "program": "UPET 0.3.1; MACE 0.3.16; ASE 3.30", "values": {"formation energy": -0.152}, "vCPU_hours": 0.38, "longest_run": "The learned potentials MACE-MPA-0, PET-MAD, PET-OMat and PET-OMATPES, relaxation in each (28 atoms): 47 s on 4 vCPUs (AMD EPYC)", "time_is_shared_with": ["PET-MAD", "PET-OMATPES", "PET-OMat"]}, {"method": "PET-MAD (a learned potential that was trained on r²SCAN), at its own relaxed structure and not DFT's", "program": "UPET 0.3.1; MACE 0.3.16; ASE 3.30", "values": {"formation energy": -0.192}, "vCPU_hours": 0.38, "longest_run": "The learned potentials MACE-MPA-0, PET-MAD, PET-OMat and PET-OMATPES, relaxation in each (28 atoms): 47 s on 4 vCPUs (AMD EPYC)", "time_is_shared_with": ["PET-OMATPES", "PET-OMat", "MACE-MPA-0"]}, {"method": "PET-OMat (a learned potential that was trained on PBE), at its own relaxed structure and not DFT's", "program": "UPET 0.3.1; MACE 0.3.16; ASE 3.30", "values": {"formation energy": -0.146}, "vCPU_hours": 0.38, "longest_run": "The learned potentials MACE-MPA-0, PET-MAD, PET-OMat and PET-OMATPES, relaxation in each (28 atoms): 47 s on 4 vCPUs (AMD EPYC)", "time_is_shared_with": ["PET-MAD", "PET-OMATPES", "MACE-MPA-0"]}, {"method": "PET-OMATPES (a learned potential that was trained on r²SCAN), at its own relaxed structure and not DFT's", "program": "UPET 0.3.1; MACE 0.3.16; ASE 3.30", "values": {"formation energy": -0.208}, "vCPU_hours": 0.38, "longest_run": "The learned potentials MACE-MPA-0, PET-MAD, PET-OMat and PET-OMATPES, relaxation in each (28 atoms): 47 s on 4 vCPUs (AMD EPYC)", "time_is_shared_with": ["PET-MAD", "PET-OMat", "MACE-MPA-0"]}], "the local density approximation": [{"method": "LDA", "program": "our DFT code", "notes": ["Its PAW files were made for PBE, and in tests two programs' LDA formation energies typically differed by 0.01 eV per atom, and by 0.02 in oxides."], "values": {"formation energy": -0.11}, "volume_above_measured_percent": -9.1, "vCPU_hours": 0.013, "longest_run": "Our DFT code, LDA relaxation (2 atoms, 6×6×6 k-mesh, 3 steps): 3 s on 4 vCPUs (Intel Xeon)"}], "GGAs": [{"method": "AM05", "program": "VASP 6.6.1", "values": {"formation energy": -0.093}, "volume_above_measured_percent": -4.1}, {"method": "BLYP", "program": "our DFT code", "values": {"formation energy": -0.208}, "volume_above_measured_percent": 10.1, "vCPU_hours": 0.031, "longest_run": "Our DFT code, BLYP single point (2 atoms, 12×12×12 k-mesh): 8 s on 4 vCPUs (Intel Xeon)"}, {"method": "PBE", "program": "VASP 6.6.1", "values": {"formation energy": -0.145}, "volume_above_measured_percent": 1.0}, {"method": "PBE", "program": "our DFT code", "values": {"formation energy": -0.142}, "volume_above_measured_percent": 1.3, "vCPU_hours": 0.017, "longest_run": "Our DFT code, PBE relaxation (2 atoms, 6×6×6 k-mesh, 4 steps): 4 s on 4 vCPUs (Intel Xeon)"}, {"method": "PBEsol", "program": "our DFT code", "values": {"formation energy": -0.114}, "volume_above_measured_percent": -5.5, "vCPU_hours": 0.017, "longest_run": "Our DFT code, PBEsol relaxation (2 atoms, 6×6×6 k-mesh, 5 steps): 5 s on 4 vCPUs (Intel Xeon)"}, {"method": "PBEsol", "program": "VASP 6.6.1", "values": {"formation energy": -0.118}, "volume_above_measured_percent": -5.4}, {"method": "revPBE", "program": "our DFT code", "values": {"formation energy": -0.125}, "volume_above_measured_percent": 5.4, "vCPU_hours": 0.017, "longest_run": "Our DFT code, revPBE relaxation (2 atoms, 6×6×6 k-mesh, 5 steps): 5 s on 4 vCPUs (Intel Xeon)"}, {"method": "RPBE", "program": "our DFT code", "values": {"formation energy": -0.128}, "volume_above_measured_percent": 7.1, "vCPU_hours": 0.022, "longest_run": "Our DFT code, RPBE relaxation (2 atoms, 6×6×6 k-mesh, 5 steps): 5 s on 4 vCPUs (Intel Xeon)"}], "GGAs with dispersion forces": [{"method": "BEEF-vdW", "program": "VASP 6.6.1", "values": {"formation energy": -0.162}, "volume_above_measured_percent": 5.7}, {"method": "optB86b-vdW", "program": "VASP 6.6.1", "values": {"formation energy": -0.114}, "volume_above_measured_percent": -1.6}, {"method": "optB88-vdW", "program": "VASP 6.6.1", "values": {"formation energy": -0.153}, "volume_above_measured_percent": 0.8}, {"method": "PBE+D3", "program": "our DFT code", "values": {"formation energy": -0.049}, "volume_above_measured_percent": -4.1, "vCPU_hours": 0.018, "longest_run": "Our DFT code, PBE+D3 relaxation (2 atoms, 6×6×6 k-mesh, 5 steps): 4 s on 4 vCPUs (Intel Xeon)"}, {"method": "rev-vdW-DF2", "program": "VASP 6.6.1", "values": {"formation energy": -0.133}, "volume_above_measured_percent": -1.0}, {"method": "revPBE+D3", "program": "our DFT code", "values": {"formation energy": 0.038}, "volume_above_measured_percent": -5.7, "vCPU_hours": 0.012, "longest_run": "Our DFT code, revPBE+D3 relaxation (2 atoms, 6×6×6 k-mesh, 4 steps): 4 s on 4 vCPUs (Intel Xeon)"}, {"method": "rVV10", "program": "VASP 6.6.1", "values": {"formation energy": -0.121}, "volume_above_measured_percent": 2.3}, {"method": "vdW-DF-cx", "program": "VASP 6.6.1", "values": {"formation energy": -0.093}, "volume_above_measured_percent": -3.5}, {"method": "vdW-DF2", "program": "VASP 6.6.1", "values": {"formation energy": -0.23}, "volume_above_measured_percent": 13.2}, {"method": "vdW-DF3-opt2", "program": "VASP 6.6.1", "values": {"formation energy": -0.131}, "volume_above_measured_percent": -1.7}, {"method": "BEEF-vdW, with its ensemble's spread", "program": "VASP 6.6.1", "relaxed_again_from": "r²SCAN+rVV10", "uncertainty_of_the_calculation": {"formation energy": 0.1}, "values": {"formation energy": -0.162}}], "meta-GGAs": [{"method": "LAK", "program": "VASP 6.6.1", "values": {"formation energy": -0.264}, "volume_above_measured_percent": 5.6}, {"method": "MS2", "program": "VASP 6.6.1", "values": {"formation energy": -0.031}, "volume_above_measured_percent": -4.1}, {"method": "OFR2", "program": "VASP 6.6.1", "notes": ["In our tests this functional took one or more elements, which it isn't run on, to energies that seem too low by over 0.1 eV per atom. A compound could do the same."], "values": {"formation energy": -0.147}, "volume_above_measured_percent": -5.2}, {"method": "revTPSS", "program": "VASP 6.6.1", "notes": ["In our tests this functional took one or more elements, which it isn't run on, to energies that seem too low by over 0.1 eV per atom. A compound could do the same."], "values": {"formation energy": 0.035}, "volume_above_measured_percent": -2.9}, {"method": "r²SCAN", "program": "our DFT code", "values": {"formation energy": -0.192, "cohesive energy": 2.77}, "volume_above_measured_percent": -1.5, "vCPU_hours": 0.017, "longest_run": "Our DFT code, r²SCAN relaxation (2 atoms, 6×6×6 k-mesh, 3 steps): 5 s on 4 vCPUs (Intel Xeon 6975P-C)"}, {"method": "r²SCAN", "program": "VASP 6.6.1", "values": {"formation energy": -0.197, "cohesive energy": 2.77}, "volume_above_measured_percent": -1.7}, {"method": "r²SCAN", "program": "ABINIT 10.8.3", "values": {"formation energy": -0.176}, "volume_above_measured_percent": -0.2}, {"method": "r²SCAN+D3", "program": "our DFT code", "values": {"formation energy": -0.146}, "volume_above_measured_percent": -3.6, "vCPU_hours": 0.017, "longest_run": "Our DFT code, r²SCAN+D3 single point (2 atoms, 6×6×6 k-mesh, spin-polarised): 4 s on 4 vCPUs (Intel Xeon)"}, {"method": "r²SCAN+D4", "program": "our DFT code", "values": {"formation energy": -0.167}, "volume_above_measured_percent": -3.0, "vCPU_hours": 0.016, "longest_run": "Our DFT code, r²SCAN+D4 single point (2 atoms, 6×6×6 k-mesh, spin-polarised): 4 s on 4 vCPUs (Intel Xeon)"}, {"method": "r²SCAN+rVV10", "program": "our DFT code", "values": {"formation energy": -0.168, "cohesive energy": 2.96}, "volume_above_measured_percent": -3.6, "vCPU_hours": 0.024, "longest_run": "Our DFT code, r²SCAN+rVV10 single point (2 atoms, 6×6×6 k-mesh, spin-polarised): 6 s on 4 vCPUs (Intel Xeon)"}, {"method": "r²SCAN-L", "program": "VASP 6.6.1", "notes": ["In our tests this functional took one or more elements, which it isn't run on, to energies that seem too low by over 0.1 eV per atom. A compound could do the same."], "values": {"formation energy": -0.154}, "volume_above_measured_percent": -0.2}, {"method": "SCAN", "program": "VASP 6.6.1", "values": {"formation energy": -0.14}, "volume_above_measured_percent": -2.6}, {"method": "r²SCAN+rVV10, corrected for spin–orbit coupling", "program": "our DFT code", "structure_from": "r²SCAN+rVV10", "spin_orbit_shift_from": {"formation energy": "r²SCAN+rVV10+SOC in our DFT code", "cohesive energy": "r²SCAN+rVV10+SOC in our DFT code"}, "values": {"formation energy": -0.152}, "vCPU_hours": 0.019, "longest_run": "Our DFT code, r²SCAN+rVV10+SOC single point with band energies (2 atoms, 5×5×5 k-mesh, with a search for the band edges over many further k-points): 10 s on 4 vCPUs (Intel Xeon)"}, {"method": "r²SCAN, corrected for spin–orbit coupling", "program": "our DFT code", "structure_from": "r²SCAN", "spin_orbit_shift_from": {"formation energy": "r²SCAN+SOC in our DFT code", "cohesive energy": "r²SCAN+SOC in our DFT code"}, "values": {"formation energy": -0.177}, "vCPU_hours": 0.011, "longest_run": "Our DFT code, r²SCAN+SOC single point with band energies (2 atoms, 5×5×5 k-mesh, with a search for the band edges over many further k-points): 7 s on 4 vCPUs (Intel Xeon)"}], "hybrid functionals": [{"method": "B3LYP", "program": "our DFT code", "values": {"formation energy": -0.408}, "volume_above_measured_percent": 8.6, "vCPU_hours": 0.22, "longest_run": "Our DFT code, B3LYP relaxation (2 atoms, 5×5×5 k-mesh, 4 steps): 40 s on 16 vCPUs (Intel Xeon)"}, {"method": "HSE06", "program": "our DFT code", "values": {"formation energy": -0.384}, "volume_above_measured_percent": 2.1, "vCPU_hours": 0.12, "longest_run": "Our DFT code, HSE06 relaxation (2 atoms, 5×5×5 k-mesh, 4 steps): 14 s on 16 vCPUs (Intel Xeon)"}, {"method": "HSE06+D3", "program": "our DFT code", "values": {"formation energy": -0.27}, "volume_above_measured_percent": -4.4, "vCPU_hours": 0.1, "longest_run": "Our DFT code, HSE06+D3 relaxation (2 atoms, 5×5×5 k-mesh, 3 steps): 10 s on 16 vCPUs (Intel Xeon)"}, {"method": "HSEsol", "program": "our DFT code", "values": {"formation energy": -0.363}, "volume_above_measured_percent": -3.0, "vCPU_hours": 0.096, "longest_run": "Our DFT code, HSEsol relaxation (2 atoms, 5×5×5 k-mesh, 3 steps): 11 s on 16 vCPUs (Intel Xeon)"}, {"method": "PBE0", "program": "our DFT code", "values": {"formation energy": -0.394}, "volume_above_measured_percent": 1.8, "vCPU_hours": 0.1, "longest_run": "Our DFT code, PBE0 relaxation (2 atoms, 5×5×5 k-mesh, 4 steps): 13 s on 16 vCPUs (Intel Xeon)"}, {"method": "r²SCAN0", "program": "our DFT code", "values": {"formation energy": -0.44}, "volume_above_measured_percent": 0.3, "vCPU_hours": 0.19, "longest_run": "Our DFT code, r²SCAN0 relaxation (2 atoms, 5×5×5 k-mesh, 3 steps): 26 s on 16 vCPUs (Intel Xeon)"}, {"method": "r²SCANh", "program": "our DFT code", "values": {"formation energy": -0.296}, "volume_above_measured_percent": -0.7, "vCPU_hours": 0.18, "longest_run": "Our DFT code, r²SCANh relaxation (2 atoms, 5×5×5 k-mesh, 3 steps): 23 s on 16 vCPUs (Intel Xeon)"}, {"method": "HSE06, corrected for spin–orbit coupling", "program": "our DFT code", "structure_from": "HSE06", "spin_orbit_shift_from": {"formation energy": "r²SCAN+SOC in our DFT code"}, "values": {"formation energy": -0.369}, "vCPU_hours": 0.087, "longest_run": "Our DFT code, HSE06+SOC single point with band energies (2 atoms, 4×4×4 k-mesh, bands at 1 k-point): 17 s on 16 vCPUs (Intel Xeon)"}], "the RPA": [{"method": "RPA", "program": "VASP 6.6.1", "structure_from": "r²SCAN+rVV10", "uncertainty_of_the_calculation": {"formation energy": 0.03, "cohesive energy": 0.07}, "notes": ["The RPA's orbitals, r²SCAN's and not PBEsol's, were chosen here partly because they matched measured energies and volumes slightly better, in tests that may have included this crystal."], "values": {"formation energy": -0.31, "cohesive energy": 2.53}}], "quantum Monte Carlo and coupled clusters": [{"method": "AFQMC", "program": "Our DFT code; VASP 6.6.1", "structure_from": "r²SCAN+rVV10", "uncertainty_of_the_calculation": {"cohesive energy": 0.06}, "notes": ["Our DFT code calculated the energy by auxiliary-field quantum Monte Carlo (AFQMC) for the structure that r²SCAN+rVV10 relaxed, in a supercell of 8 atoms at one k-point, with a basis made from PBEsol's orbitals. VASP carried it to the infinite crystal by the random-phase approximation (RPA) on Hartree–Fock orbitals."], "values": {"cohesive energy": 2.84}}, {"method": "diffusion Monte Carlo", "program": "QMCPACK 4.4.0; Quantum ESPRESSO 7.5", "structure_from": "r²SCAN+rVV10", "uncertainty_of_the_calculation": {"cohesive energy": 0.1}, "notes": ["In our tests, compounds of Cu, Ag and Au were bound too weakly, by up to 0.6 eV for each such atom, so the cohesive energy of CuI may be up to 0.30 eV per atom too low, beyond its error.", "Spin–orbit coupling, which is left out, lowers the free atoms by about 0.16 eV per atom, by measured or calculated levels, so the cohesive energy of CuI is too high by up to about that much, here and in a functional alike."], "values": {"cohesive energy": 2.63}}]}, "notes_on_the_results": {"notes_on_several_methods": [{"methods": ["r²SCAN", "r²SCAN+D3", "r²SCAN+D4", "r²SCAN+rVV10", "r²SCAN+rVV10, corrected for spin–orbit coupling", "r²SCAN, corrected for spin–orbit coupling"], "note": "r²SCAN binds monovalent Cu in halides too weakly against divalent Cu and the metal."}]}}